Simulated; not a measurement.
{"material": "amorphous InGaZnO₄", "defect": "Pt in place of In", "method": "These results are calculated by density functional theory, in the hybrid HSE06 unless a key names another functional. The film is modelled by 6 periodic cells, with no surface, which were chosen from 8 for a low energy and a wide gap. First the learned potential PET-MAD-S 1.6 quenched them from the melt at about 60 K/ps, with springs to keep hot anions from pairing. r²SCAN then aged each by keeping whichever of over 100 local disturbances lowered it, and r²SCAN+rVV10 relaxed it to zero stress. Plain r²SCAN then relaxed its atoms once more. Each site is a random In atom of a cell. The film only relaxes about the defect, and isn't melted or annealed with it, so an impurity that was there during growth may be bonded otherwise. Our plane-wave PAW DFT code relaxed each charge at fixed volume and spin, first in r²SCAN (500 eV) from distorted starts and from the neighbouring charges' structures, and then in HSE06 (450 eV) from the best of those, at the k-point (¼, ¼, ¼), with Γ too for the band edges. Spin–orbit coupling and zero-point motion are left out. Charged cells have Kumagai and Oba's correction, and vertical levels that of Gake et al., both in our own code, with the film's dielectric constants from perturbation theory in r²SCAN, at Γ in one to three of its cells.", "known_error": "In our tests, mostly on vacancies, H and main-group guests in oxides and nitrides, a site's thermodynamic level in HSE06 moved by 0.05 eV in VASP at the same structures (root mean square), by 0.2 in a cell four times as large, and by 0.2 with 60% more starts, which moved a mean of six sites by 0.1. Most hardly moved, and a few by 1 eV or more. Those starts moved HSE06's vertical levels by 0.4 eV, and formation energies in both HSE06 and r²SCAN by 0.2, apart from two sites in Si₃N₄. Where we compared them, HSE06's gaps of such cells lay from about 1.5 eV under measured ones (SiO₂ and AlN) to about 1 over (Nb₂O₅), so whether a level near an edge is in a real film's gap isn't settled.", "check_against_measurements": "In HSE06, eleven vertical levels in amorphous oxides were 0.9 eV from measured absorption, photoemission and detrapping energies (root mean square), which misses our bar of 0.6, though an absorption also has the attraction that these leave out. The error in a change was 1.2 eV, against 2.1 for predicting none. HSE06's thermodynamic levels in two silicate glasses failed against redox potentials in melts: under 80% of pairs were in order, and changes were worse than predicting none. A melt compensates each charge and these cells don't, and the errors follow the defect's charge, by about 1 eV for each unit.", "definitions": "A level is the Fermi level at which two relaxed charges are equal in energy, whatever barrier lies between them. A vertical level keeps the atoms of its first charge, and has no attraction between electron and hole. Each method's edges are its own highest filled and lowest empty levels of the same cell with nothing added. They can be tail states, and they and the film's own traps can lie on the miscoordinated atoms that a fast quench leaves. U is the level at which a charge gains an electron less that at which it loses one. It is given only at sites where every carrier is on or beside the defect, and the spin on the Pt changes in both steps with no bond between anions made or broken, so its mean needn't be the difference of the mean levels. A carrier counts as spread if under about half of it lies in a sphere of 15 atoms' volume. So small a cell can't hold a shallow, hydrogen-like state. A state with no unpaired electron is spin-restricted. Each method has its own state of each charge, which is the lowest that it found, except that one with a spread carrier has to be 0.7 eV lower to count, and one with a carrier trapped elsewhere 0.5 eV. Charges that weren't tried can be lower, as the film itself can trap further carriers. A bond is any contact within 0.45 Å of the covalent radii's sum that no third atom bridges at over 80°. Formation energies have the Fermi level at the method's own valence edge, and exchange atoms with fcc Pt and tetragonal In. They leave out what the glass itself gained, where undoing the defect shows a gain. If the Pt held all the change, its formal valence would be the charge plus 3. An atom's spin or share is that in its Voronoi cell.", "charges_tried": ["+1", "0", "−1", "−2", "−3"], "site": "5 of 6", "place_angstrom": [9.82, 7.12, 0.9], "bonds_of_the_In_that_was_there_in_r2scan": "O at 2.09, O at 2.11, O at 2.14, O at 2.15, O at 2.17 Å", "the_host_cells_atoms_by_number_of_bonds_in_r2scan": {"Ga": {"4": 8, "5": 6, "6": 1}, "In": {"5": 9, "6": 6}, "O": {"3": 26, "4": 33, "5": 1}, "Zn": {"4": 9, "5": 6}}, "structure_before_relaxing_made_from_the_r2scan_host": {"lattice_angstrom": [[10.6, -0.059, 0.395], [-0.066, 11.175, 0.141], [0.393, 0.138, 10.858]], "positions_angstrom": {"Ga1": [1.38, 1.58, 4.5], "Ga2": [7.53, 7.0, 7.79], "Ga3": [9.62, 3.79, 11.62], "Ga4": [6.83, 8.03, 1.94], "Ga5": [9.24, 5.79, 5.77], "Ga6": [1.79, 3.6, 10.09], "Ga7": [7.7, 9.01, 9.91], "Ga8": [8.9, 9.95, 2.84], "Ga9": [10.63, 9.94, 10.48], "Ga10": [6.16, 10.02, 4.34], "Ga11": [10.18, 0.3, 7.82], "Ga12": [4.55, 5.73, 8.02], "Ga13": [0.6, 0.94, 1.08], "Ga14": [3.79, 7.86, 2.95], "Ga15": [2.96, 10.73, 3.1], "In16": [4.74, 8.88, 8.29], "In17": [4.04, 1.18, 6.01], "In18": [5.61, 6.95, 5.17], "In19": [6.97, 5.19, 2.85], "In20": [2.23, 6.42, 6.03], "In21": [8.05, 1.34, 9.71], "In22": [6.56, 4.03, 5.97], "In23": [4.73, 2.64, 8.94], "In24": [10.04, 5.07, 8.82], "In25": [2.7, 0.05, 8.93], "In26": [8.59, 1.82, 3.44], "In27": [10.65, 8.45, 7.77], "In28": [0.81, 7.82, 3.64], "In29": [0.23, 4.5, 3.02], "O30": [0.6, 2.84, 11.37], "O31": [8.21, 6.08, 9.19], "O32": [2.21, 4.14, 2.46], "O33": [0.51, 6.43, 2.05], "O34": [2.48, 11.25, 4.87], "O35": [0.88, 3.6, 8.49], "O36": [1.32, 8.24, 10.39], "O37": [10.33, 5.34, 10.89], "O38": [8.12, 6.76, 2.06], "O39": [5.58, 7.15, 3.04], "O40": [2.74, 2.77, 5.14], "O41": [0.54, 1.57, 6.31], "O42": [2.83, 6.67, 3.99], "O43": [5.39, 4.55, 9.18], "O44": [3.86, 10.44, 7.25], "O45": [8.47, 1.33, 7.61], "O46": [1.84, 1.09, 2.49], "O47": [6.68, 8.7, 5.5], "O48": [3.15, 2.37, 10.46], "O49": [8.86, 3.96, 2.55], "O50": [7.97, 11.05, 4.67], "O51": [1.2, -0.35, -0.07], "O52": [6.78, 8.56, 8.34], "O53": [3.13, 1.77, 7.86], "O54": [9.65, 8.81, 4.06], "O55": [5.58, 0.54, 4.77], "O56": [8.51, 3.34, 10.25], "O57": [6.19, 5.92, 7.02], "O58": [2.16, 9.14, 2.52], "O59": [5.65, 2.38, 6.96], "O60": [4.06, 10.01, 10.06], "O61": [4.07, 7.58, 6.56], "O62": [4.29, 9.35, 4.07], "O63": [10.51, 2.56, 4.36], "O64": [3.48, 7.29, 1.2], "O65": [7.12, 10.67, 10.28], "O66": [7.86, 2.65, 5.19], "O67": [10.95, 5.73, 5.14], "O68": [5.98, 4.92, 0.96], "O69": [9.68, 0.44, 2.34], "O70": [9.35, 9.18, 1.2], "O71": [4.34, 11.2, 1.99], "O72": [1.4, 8.38, 5.66], "O73": [4.21, 7.08, 9.25], "O74": [0.95, 6.62, 7.83], "O75": [9.0, 7.33, 6.73], "O76": [7.11, 1.85, 1.99], "O77": [5.32, 4.84, 4.45], "O78": [6.61, 8.07, 11.09], "O79": [1.01, 10.21, 8.31], "O80": [9.51, 10.02, 7.08], "O81": [9.87, 11.61, 9.85], "O82": [7.02, 9.69, 2.68], "O83": [9.47, 8.56, 9.65], "O84": [2.6, 5.19, 10.42], "O85": [4.55, 2.83, 2.53], "O86": [6.02, 1.85, 10.33], "O87": [9.13, 4.42, 7.02], "O88": [7.72, 5.6, 4.8], "O89": [3.25, 4.88, 7.04], "Zn90": [2.38, 8.95, 0.52], "Zn91": [7.26, 0.97, 6.08], "Zn92": [7.14, 4.77, 10.0], "Zn93": [3.66, 4.05, 3.83], "Zn94": [3.07, 9.4, 5.75], "Zn95": [8.57, 9.28, 5.63], "Zn96": [1.99, 3.18, 6.99], "Zn97": [5.28, 6.62, 10.97], "Zn98": [5.12, -0.26, 0.12], "Zn99": [5.55, 1.21, 2.92], "Zn100": [2.28, 5.76, 1.36], "Zn101": [5.82, 2.95, 1.01], "Zn102": [2.97, 2.49, 1.53], "Zn103": [9.54, 2.65, 6.36], "Zn104": [2.14, 6.77, 9.43], "Pt105": [9.82, 7.12, 0.9]}}, "gap_in_hse06_ev": 2.5, "gap_in_r2scan_ev": 1.34, "levels": [{"charges": "+1/0", "above_valence_edge_in_hse06_ev": 2.5, "below_conduction_edge_in_hse06_ev": 0.01, "above_valence_edge_in_r2scan_ev": 1.69}, {"charges": "0/−1", "above_valence_edge_in_hse06_ev": 2.61, "below_conduction_edge_in_hse06_ev": -0.11, "above_valence_edge_in_r2scan_ev": 1.82, "notes_on_hse06": ["Here it lies above the conduction edge, so charge −1 is at best metastable."]}, {"charges": "−1/−2", "above_valence_edge_in_hse06_ev": null, "below_conduction_edge_in_hse06_ev": null, "notes_on_hse06": ["Here there is no value, as a carrier is spread over the cell at charge −2."]}, {"charges": "−2/−3", "above_valence_edge_in_hse06_ev": null, "below_conduction_edge_in_hse06_ev": null, "notes_on_hse06": ["Here there is no value, as a carrier is spread over the cell at charge −2 and −3."]}], "vertical_levels": [{"from_charge": "0", "to_charge": "+1", "above_valence_edge_in_hse06_ev": 0.65, "below_conduction_edge_in_hse06_ev": 1.85}, {"from_charge": "−1", "to_charge": "0", "above_valence_edge_in_hse06_ev": 0.8, "below_conduction_edge_in_hse06_ev": 1.7}], "u_by_charge_in_hse06_ev": {"0": 0.12}, "states_in_hse06": [{"charge": "+1", "unpaired_electrons": 0, "carriers": "on or beside the defect", "lowest_of_the_charges_tried_at_fermi_levels": "below 2.50 eV", "formation_energy_in_r2scan_ev": 2.49, "correction_included_in_hse06_ev": 0.18, "bonds_of_the_added_Pt": "O at 1.97, O at 2.01, O at 2.01, O at 2.02, O at 2.06, O at 2.12 Å", "unpaired_electrons_tried_in_either_method": [0, 2, 4], "starts": {"HSE06": 1, "r²SCAN": 10}, "largest_force_ev_per_angstrom": 0.019, "relaxed_positions_of_atoms_that_moved_over_0.15_angstrom": {"O33": [0.34, 6.53, 1.94], "O37": [10.34, 5.49, 10.92], "O38": [8.19, 6.83, 1.91], "O54": [9.69, 8.86, 4.21], "O70": [9.75, 9.14, 1.41], "O80": [9.35, 9.9, 7.36], "O83": [9.44, 8.45, 10.03], "Pt105": [9.85, 7.25, 0.83]}}, {"charge": "0", "unpaired_electrons": 1, "carriers": "on or beside the defect", "lowest_of_the_charges_tried_at_fermi_levels": "above 2.50 eV", "formation_energy_in_r2scan_ev": 4.18, "bonds_of_the_added_Pt": "O at 2.00, O at 2.00, O at 2.05, O at 2.07, O at 2.26 Å", "atoms_with_most_spin": [{"atom": "Pt105", "spin": 0.67}, {"atom": "O33", "spin": 0.17, "from_the_added_atom_angstrom": 2.3, "bonds": "Zn at 1.99, In at 2.09, In at 2.17, Pt at 2.26 Å"}], "unpaired_electrons_tried_in_either_method": [1, 3], "starts": {"HSE06": 1, "r²SCAN": 13}, "largest_force_ev_per_angstrom": 0.041, "relaxed_positions_of_atoms_that_moved_over_0.15_angstrom": {"In18": [5.38, 6.92, 5.12], "O42": [3.24, 6.54, 4.17], "O83": [9.42, 8.7, 9.57], "O88": [7.88, 5.47, 4.78]}}, {"charge": "−1", "unpaired_electrons": 0, "carriers": "on or beside the defect", "formation_energy_in_r2scan_ev": 6.0, "correction_included_in_hse06_ev": 0.04, "bonds_of_the_added_Pt": "O at 2.01, O at 2.01, O at 2.03, O at 2.04, In at 2.75 Å", "other_minima": [{"uncorrected_energy_over_this_in_hse06_ev": 0.6, "unpaired_electrons": 2, "carriers": "some away from the defect"}], "unpaired_electrons_tried_in_either_method": [0, 2], "starts": {"HSE06": 3, "r²SCAN": 16}, "largest_force_ev_per_angstrom": 0.026, "relaxed_positions_of_atoms_that_moved_over_0.15_angstrom": {"Ga8": [8.78, 10.09, 2.87], "Ga12": [4.48, 5.71, 8.17], "In18": [5.34, 6.91, 5.18], "In19": [7.07, 5.3, 2.89], "In28": [0.64, 7.89, 3.55], "O31": [8.16, 6.03, 9.05], "O33": [0.62, 6.26, 1.98], "O36": [1.2, 8.33, 10.66], "O37": [10.48, 5.24, 10.75], "O38": [8.31, 6.98, 2.48], "O42": [3.26, 6.53, 4.23], "O54": [9.64, 9.06, 4.11], "O61": [3.94, 7.69, 6.69], "O68": [6.12, 4.96, 1.0], "O70": [9.02, 9.28, 1.11], "O73": [4.52, 7.09, 9.34], "O78": [6.79, 8.05, 11.16], "O80": [9.57, 10.07, 6.96], "O83": [9.48, 8.7, 9.49], "O84": [2.63, 5.23, 10.25], "O88": [7.79, 5.47, 4.84], "Zn97": [5.41, 6.69, 11.05], "Zn100": [2.37, 5.65, 1.24], "Zn104": [1.36, 6.62, 9.77], "Pt105": [9.97, 7.56, 1.52]}}, {"charge": "−2", "unpaired_electrons": 1, "carriers": "some spread over the cell", "bonds_of_the_added_Pt": "O at 2.01, O at 2.01, O at 2.03, O at 2.04, In at 2.75 Å", "atoms_with_most_spin": [{"atom": "In22", "spin": 0.03, "from_the_added_atom_angstrom": 6.6, "bonds": "O at 2.06, O at 2.09, O at 2.15, O at 2.20, O at 2.21 Å"}], "unpaired_electrons_tried_in_either_method": [1, 3], "starts": {"HSE06": 3, "r²SCAN": 17}, "largest_force_ev_per_angstrom": 0.017, "relaxed_positions_of_atoms_that_moved_over_0.15_angstrom": {"Ga8": [8.79, 10.07, 2.83], "Ga12": [4.48, 5.69, 8.18], "In18": [5.34, 6.91, 5.18], "In28": [0.64, 7.89, 3.55], "O33": [0.62, 6.26, 1.97], "O36": [1.2, 8.32, 10.66], "O37": [10.47, 5.26, 10.75], "O38": [8.3, 6.99, 2.48], "O42": [3.25, 6.52, 4.22], "O54": [9.64, 9.08, 4.11], "O61": [3.94, 7.69, 6.68], "O68": [6.12, 4.97, 0.99], "O70": [9.02, 9.27, 1.09], "O73": [4.51, 7.08, 9.34], "O78": [6.79, 8.06, 11.16], "O80": [9.58, 10.08, 6.96], "O83": [9.48, 8.7, 9.48], "O84": [2.63, 5.22, 10.25], "Zn97": [5.41, 6.69, 11.04], "Zn100": [2.37, 5.65, 1.24], "Zn104": [1.37, 6.62, 9.77], "Pt105": [9.97, 7.55, 1.52]}}, {"charge": "−3", "unpaired_electrons": 0, "carriers": "some spread over the cell", "bonds_of_the_added_Pt": "O at 2.01, O at 2.01, O at 2.02, O at 2.04, In at 2.75 Å", "unpaired_electrons_tried_in_either_method": [0, 2], "starts": {"HSE06": 3, "r²SCAN": 15}, "largest_force_ev_per_angstrom": 0.01, "relaxed_positions_of_atoms_that_moved_over_0.15_angstrom": {"Ga12": [4.47, 5.67, 8.19], "In18": [5.33, 6.9, 5.18], "In28": [0.62, 7.9, 3.55], "O33": [0.61, 6.25, 1.97], "O36": [1.2, 8.31, 10.66], "O37": [10.48, 5.27, 10.76], "O38": [8.3, 7.0, 2.48], "O42": [3.24, 6.51, 4.22], "O50": [7.77, 11.1, 4.86], "O54": [9.63, 9.1, 4.13], "O55": [5.36, 0.54, 4.61], "O61": [3.92, 7.69, 6.67], "O68": [6.13, 4.99, 0.98], "O70": [9.01, 9.26, 1.07], "O73": [4.52, 7.07, 9.34], "O78": [6.78, 8.08, 11.18], "O80": [9.58, 10.1, 6.98], "O83": [9.48, 8.7, 9.48], "O84": [2.64, 5.19, 10.24], "Zn91": [7.23, 1.04, 6.22], "Zn97": [5.41, 6.69, 11.04], "Zn100": [2.37, 5.64, 1.23], "Zn104": [1.39, 6.6, 9.75], "Pt105": [9.97, 7.54, 1.51]}}]}